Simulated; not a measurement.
{"formula": "CsKCuBr4", "space_group": "P2_1/m", "property": "relaxed structure and formation energy", "method": {"name": "r²SCAN+rVV10", "program": "dft"}, "notes": ["The hull is built from a list of measured and predicted phases of these elements, in the same method. Most of those were relaxed by a learned potential and then loosely by DFT, which in a few left the potential's cell as it was.", "In our tests the cohesive energies of 22 transition metals missed by 0.4 eV per atom on average, and a compound carries its elements' errors in proportion.", "A label such as Br1 counts that element's sites, in the structure's order.", "The formation energy is relative to bcc Cs, bcc K, fcc Cu and solid Br₂.", "Our list of phases has no other structure of this formula, so none was compared.", "Its gap is called direct or indirect in the zone of the magnetic cell, which is twice as large as the crystal's primitive cell and folds its bands.", "Without a U, the gap in r²SCAN+rVV10 of a compound with moments on an open d shell can be several times too narrow.", "r²SCAN+rVV10 can choose the wrong magnetic order, or give one to a crystal that really has none."], "caution": "Some of these results are doubtful; see the notes after them.", "structure": {"cell": {"a": 6.323, "b": 7.668, "c": 9.715, "beta": 100.76}, "sites": [["Cs", "2e", 0.2335, 0.25, 0.4132], ["K", "2e", 0.6628, 0.25, 0.9557], ["Cu", "2e", 0.1219, 0.25, 0.7929], ["Br", "2e", 0.1853, 0.25, 0.0418], ["Br", "2e", 0.7906, 0.25, 0.6331], ["Br", "4f", 0.282, 0.5181, 0.7461]], "relaxed_in": "r²SCAN+rVV10", "before_relaxation": {"source": "a calculated one from the Alexandria database", "space_group": "P2_1/m", "cell": {"a": 6.956, "b": 7.518, "c": 10.218, "beta": 107.31}, "sites": [["Cs", "2e", 0.2158, 0.25, 0.4162], ["K", "2e", 0.6675, 0.25, 0.9576], ["Cu", "2e", 0.1011, 0.25, 0.7982], ["Br", "2e", 0.1835, 0.25, 0.0439], ["Br", "2e", 0.7629, 0.25, 0.6474], ["Br", "4f", 0.2729, 0.5089, 0.7468]]}}, "values": {"formation_energy_eV_per_atom": -1.334, "energy_above_hull_meV_per_atom": 30, "cohesive_energy_eV_per_atom": 3.01, "band_gap_eV": 0.18, "gap_is_direct": false, "least_direct_gap_eV": 0.19, "density_g_per_cm3": 3.98, "volume_Å3_per_atom": 33.05, "magnetic_order": "antiferromagnetic", "kind_of_order_is_decided_in_this_method": false, "net_moment_μB_per_formula_unit": 0.0, "dimensions_of_bonding": 3, "is_polar": false, "nearest_neighbours_Å": {"Cu–Br": 2.36, "K–Br": 3.25, "Cs–Br": 3.56}, "neighbours": {"Cs": "11 Br at 3.56 to 4.09 Å and 1 Cu at 3.88 Å", "K": "9 Br (7 at 3.25 to 3.51 and 2 at 3.95 Å) and 2 Cu at 3.49 and 3.56 Å", "Cu": "4 Br (1 at 2.36, 2 at 2.37 and 1 at 2.38 Å) [CuBr₄ tetrahedron, angles 101 to 129°]", "Br1": "1 Cu at 2.38 Å, 4 K (1 at 3.25, 1 at 3.28 and 2 at 3.95 Å) and 1 Cs at 3.56 Å", "Br2": "1 Cu at 2.36 Å, 1 K at 3.38 Å and 4 Cs (1 at 3.76, 1 at 3.83 and 2 at 3.86 Å)", "Br3": "1 Cu at 2.37 Å, 2 K at 3.36 and 3.51 Å and 3 Cs (1 at 3.78, 1 at 3.80 and 1 at 4.09 Å)"}, "lowest_mixture_of_other_formulas": [{"formula": "CsCuBr3", "space_group": "I4/mmm", "share_of_atoms": 0.714, "formation_energy_eV_per_atom": -1.117, "structure_is_by_analogy": true}, {"formula": "KBr", "space_group": "Fm-3m", "share_of_atoms": 0.286, "formation_energy_eV_per_atom": -1.979, "structure_is_from": "the Materials Project"}], "energy_above_that_mixture_meV_per_atom": 30}, "notes_on_the_results": {"notes": ["DFT reaches this structure both by itself and after a learned potential has taken the relaxation's first steps. No distortion of lower symmetry was looked for, except any that an order of spins or orbitals brings, so the crystal may be unstable against one.", "The magnetic order is undecided, since the lowest states are too close to rank with confidence.", "The gap depends on the order: in r²SCAN+rVV10 and on the same k-points, another state, with a net moment of 1.0 μB per formula unit, has a gap that is 0.10 eV narrower."], "on_the_method": {"known_error": "On compounds with a large volume per atom in our tests, it missed measured formation enthalpies by 0.06 eV per atom and volumes by 1.7% on average. Its competing phases and elements may have used any of our builds. Put on one zero, their energies agreed within 0.13 meV per atom in nine of ten, but about one magnetic run in fifty ended in another state."}}, "run_times": {"relaxation_and_ground_state": ["The learned potential PET-MAD, first guess at the structure, which DFT may not use (14 atoms): 14 s on 4 vCPUs (AMD EPYC).", "r²SCAN+rVV10 single point, 2 runs (14 atoms): 17 s (40 k-points, light settings) and 42 s (24 k-points, spin-polarised) on 4 vCPUs (Intel Xeon).", "r²SCAN+rVV10 single point, 24 runs (spin-polarised): from 5 s (14 atoms, 24 k-points) to 34 s (28 atoms, 36 k-points, light settings) on 16 vCPUs, summing to 6.2 min.", "r²SCAN+rVV10 relaxation, 4 runs (14 atoms, spin-polarised): from 7 s (36 k-points, 2 steps) to 30 s (90 k-points, 11 steps) on 16 vCPUs, summing to 59 s.", "r²SCAN+rVV10 single point with band energies, 3 runs (28 atoms, 48 k-points, spin-polarised): from 49 s (bands at 71 k-points) to 79 s (bands at 21 k-points) on 16 vCPUs, summing to 3.0 min.", "Together these used 2.8 vCPU-hours."]}}